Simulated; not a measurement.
{"formula": "ZnC2O4", "space_group": "P2_1/c", "property": "lattice thermal conductivity", "of": {"temperature_K": 300}, "method": {"name": "the phonons' Boltzmann equation with three-phonon, four-phonon and isotope scattering, and wave-like tunnelling between branches, on forces from r²SCAN", "program": "The DFT code, phono3py 4.13 and FourPhonon 1.3, with our own scripts for the force constants", "known_error": "In our tests near 300 K, some in PBEsol, crystals that were too anharmonic for this method or had imaginary modes came out at 0.3 to 4 times the measured value."}, "notes": ["The crystal is taken as perfectly ordered, and any mixing of its elements on one kind of site, as in a solid solution, would usually lower the conductivity, and greatly if their masses differ widely.", "An element's sites are numbered in the order in which the structure lists them.", "Wavevectors q are in the reciprocal axes of the conventional cell.", "The remaining notes are on the crystal's structure and ground state.", "The gap in r²SCAN is typically 20 to 30% too narrow, by our tests."], "caution": "Some of these results are doubtful; see the notes after them.", "values": {"conductivity_W_per_m_K": null}, "structure": {"cell": {"a": 5.331, "b": 5.118, "c": 6.132, "beta": 119.68}, "sites": [["Zn", "2a", 0, 0, 0], ["C", "4e", 0.4554, 0.1182, 0.9101], ["O", "4e", 0.2015, 0.2029, 0.8223], ["O", "4e", 0.3574, 0.7099, 0.6351]], "relaxed_in": "r²SCAN", "starting_structure": "a calculated one from the Materials Project"}, "ground_state": {"method": "r²SCAN", "program": "dft", "energy_above_hull_meV_per_atom": 81, "magnetic_order": "none"}, "notes_on_the_results": {"notes": ["The conductivity isn't settled, since the calculation gives its phonons a mean width of 9.0% of their frequencies, which is too wide for the method, whose limit is 8%. That width may be the method's error, since the crystal has stiff bonds, with phonons up to 1749 cm⁻¹, and where such bonds swing, as in a molecular ion, this method can overstate four-phonon scattering. Without four-phonon scattering, whose calculated rates are unsure once they are so high, the mean width would be 5.0%. The fitted force constants give no imaginary phonon.", "The solution itself came to 1.70 W/(m K), as a mean over directions. That and the figures below may be far off, and count as no values. In our tests, crystals that were too anharmonic mostly came out at 0.4 to 0.9 times their measured conductivities, but CuI at 4 times. The force constants were fitted to the forces in 100 randomly displaced supercells, with Born charges found by perturbation theory with r²SCAN.", "By direction, the solution came to 2.91 W/(m K) along a, 0.91 along b and 1.53 along c, and its principal values are 0.91, 1.27 and 2.93. The lowest lies along b.", "The heat capacity is 2.39 MJ/(m³ K). In displacements as large as classical thermal motion's, the cubic forces are 12% of the harmonic ones. The strongest bonds set that figure, which says little of a loosely held atom. Over all the modes, most of which carry little heat, the phonons' widths are on average 9.0% of their frequencies, and would be 5.0% without four-phonon scattering. Four-phonon collisions make 28% of the scattering of those that carry the heat.", "Half of the heat is carried by phonons below 129 cm⁻¹, and nine tenths below 225, in a spectrum that reaches 1749 and whose widest gap runs from 925 to 1336. Half is carried by free paths of over 3.1 nm, in modes that hold 2.2% of the heat capacity. Half is carried by phonons that are faster than 3.1 km/s, and half by those that live longer than 0.99 ps. These medians follow whichever modes still carry the heat, so more scattering can raise them. Those figures are of the mean over directions. In the worst one, half of the heat is carried by modes that hold 1.5% of the heat capacity, and the carriers' velocities have a median component that way of 1.4 km/s, and their lifetimes a median of 0.94 ps. In the best, those are 1.8%, 3.3 km/s and 0.91 ps.", "By frequency, in steps of 50 cm⁻¹ from zero, the shares of the heat are 22, 16, 27, 18, 11 and 2%, with 5% above 300. By branch, counted from the lowest at each wavevector, the first 6 carry 15, 13, 7, 6, 4 and 13%, and the other 36 together 43%.", "These are the 8 modes with the largest shares of the heat on this mesh of 567 wavevectors, each with its number of equivalent wavevectors, its frequency, speed and lifetime, and their joint share: branch 1 at q = (0, 0, 1/7), ×2, 28 cm⁻¹, 3.1 km/s, 35 ps, 4.9%; branch 2 at q = (0, 1/9, 1/7), ×4, 34 cm⁻¹, 3.2 km/s, 20 ps, 4.8%; branch 1 at q = (0, 1/9, 1/7), ×4, 24 cm⁻¹, 2.5 km/s, 13 ps, 2.0%; branch 1 at q = (0, 1/9, 0), ×2, 20 cm⁻¹, 2.6 km/s, 19 ps, 1.7%; branch 3 at q = (1/9, 0, 0), ×2, 68 cm⁻¹, 8.2 km/s, 1.7 ps, 1.6%; branch 2 at q = (0, 1/9, 0), ×2, 28 cm⁻¹, 3.8 km/s, 8.0 ps, 1.5%; branch 6 at q = (2/9, 1/9, 0), ×4, 136 cm⁻¹, 6.9 km/s, 1.6 ps, 1.4%; branch 6 at q = (2/9, 1/9, −1/7), ×4, 124 cm⁻¹, 6.9 km/s, 1.2 ps, 1.1%. The modes nearest Γ also stand for the longer waves that the mesh misses, so their shares, and those of the lowest frequencies, depend on the mesh. The four-phonon rates are sampled at random, so the lifetime and share of a mode that is scattered mostly that way can be far off.", "It would be 50% higher without four-phonon scattering, the same with one isotope of each element, and the same by relaxation times. Tunnelling between modes gives 24% of it, or 0.40 W/(m K), which is left out of the shares of the heat above. Our own correction for the longest sound waves, which phono3py's mesh samples poorly, gives 7% of the conductivity. In grains of 100 nm, whose walls scatter every phonon, it is 1.57 W/(m K), or 92% as much. Of the heat in those grains, tunnelling aside, half is carried below 135 cm⁻¹ and nine tenths below 232, and the lowest three branches carry 29%. With the bulk crystal's tunnelling, the conductivity within such a grain is 2.80 W/(m K) along a, 0.84 along b and 1.38 along c. Tunnelling isn't calculated again for the mean values without four-phonon scattering, with one isotope of each element and in grains, but is held at 0.40 W/(m K).", "By the fitted force constants, the lowest optical mode at Γ is 56 cm⁻¹, with 69% of its kinetic energy on Zn and 23% on O (14% on O2); and the lowest mode of the waves that double the cell, at q = (1/2, 0, 1/2), is 51 cm⁻¹, with 96% of its kinetic energy on Zn.", "At 300 K its phonons are strongly damped. Heat then also shifts their frequencies, which is left out, and can change the value by a third or more. The widths and the four-phonon share may be too high, and the conductivity too low, since the crystal has stiff bonds, with phonons up to 1749 cm⁻¹, and where such bonds swing, as in a molecular ion, this method can overstate four-phonon scattering.", "A separate calculation of its harmonic spectrum, by frozen waves, found no imaginary mode at its own wavevectors."]}, "run_times": {"this_property": ["Drawing of randomly displaced supercells: 2 s on 4 vCPUs (AMD EPYC).", "r²SCAN single point, 54 runs: from 6 s (70 atoms, 6 k-points) to 16 s (70 atoms, 12 k-points) on 16 vCPUs (AMD EPYC), summing to 8.7 min.", "r²SCAN single point, 50 runs: from 10 s (56 atoms, 4 k-points) to 24 s (56 atoms, 2×2×2 k-mesh) on 4 vCPUs (AMD EPYC), summing to 13 min.", "r²SCAN DFPT permittivity and Born charges with their ground state (14 atoms, 72 k-points, further k-points of its own for the field's response): 8 s on 16 vCPUs (AMD EPYC).", "phono3py and FourPhonon, phonon Boltzmann transport with three-phonon scattering and randomly sampled four-phonon processes, after a fit of force constants to given forces (14 atoms, 567 three-phonon q-points): 5.1 min on 16 vCPUs (AMD EPYC).", "Together these used 4.6 vCPU-hours."]}}